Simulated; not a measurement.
{"formula": "(NH4)6Sb4(SO4)3F12", "space_group": "P3", "property": "relaxed structure and ground state", "method": {"name": "revPBE+D3", "program": "dft", "in_general": "The crystal is relaxed with density functional theory in a plane-wave PAW code, using revPBE+D3, with spin. That is revPBE, a GGA functional, with the D3(BJ) correction for dispersion forces. DFT starts from a learned potential's guess (PET-MAD or PET-OMat) where that lies near the starting structure, and from the starting structure too where the guess goes far. A few collinear magnetic orders are tried wherever a moment survives, and the relaxation keeps the starting symmetry unless such an order lowers it. All this is at 0 K, for perfectly ordered crystals, without zero-point energy, spin–orbit coupling or a Hubbard U."}, "values": {"volume_Å3_per_atom": 10.55, "density_g_per_cm3": 2.87, "formation_energy_eV_per_atom": -1.196, "band_gap_eV": 4.22, "least_direct_gap_eV": 4.22, "magnetic_order": "none"}, "structure": {"cell": {"a": 17.167, "c": 7.565}, "sites": [["N", "3d", 0.0265, 0.2788, 0], ["N", "3d", 0.0579, 0.4847, 0.6748], ["N", "3d", 0.1243, 0.7411, 0.4527], ["N", "3d", 0.266, 0.2344, 0.7892], ["N", "3d", 0.3891, 0.1168, 0.3545], ["N", "3d", 0.4532, 0.3909, 0.1504], ["H", "3d", 0.0043, 0.5627, 0.1612], ["H", "3d", 0.0394, 0.2556, 0.1157], ["H", "3d", 0.0276, 0.7924, 0.7613], ["H", "3d", 0.0557, 0.2637, 0.8953], ["H", "3d", 0.0546, 0.4814, 0.5372], ["H", "3d", 0.0831, 0.6732, 0.4691], ["H", "3d", 0.0673, 0.5451, 0.7222], ["H", "3d", 0.0545, 0.3481, 0.0096], ["H", "3d", 0.1102, 0.4759, 0.715], ["H", "3d", 0.0841, 0.7708, 0.4471], ["H", "3d", 0.1589, 0.754, 0.3356], ["H", "3d", 0.1689, 0.7673, 0.5571], ["H", "3d", 0.2585, 0.1741, 0.7461], ["H", "3d", 0.2765, 0.2406, 0.9251], ["H", "3d", 0.29, 0.0416, 0.9795], ["H", "3d", 0.3197, 0.2857, 0.7218], ["H", "3d", 0.3319, 0.1154, 0.3076], ["H", "3d", 0.3913, 0.0604, 0.3139], ["H", "3d", 0.395, 0.3301, 0.1727], ["H", "3d", 0.3886, 0.1182, 0.4905], ["H", "3d", 0.4458, 0.1731, 0.3101], ["H", "3d", 0.4341, 0.0016, 0.7225], ["H", "3d", 0.5014, 0.4017, 0.2442], ["H", "3d", 0.4776, 0.3925, 0.0252], ["Sb", "1a", 0, 0, -0.0083], ["Sb", "1b", "1/3", "2/3", 0.4715], ["Sb", "1c", "2/3", "1/3", 0.3777], ["Sb", "3d", 0.0186, 0.1557, 0.5159], ["Sb", "3d", 0.2153, 0.7202, 0.9485], ["Sb", "3d", 0.5012, 0.197, 0.8756], ["S", "3d", 0.1263, 0.5118, 0.2141], ["S", "3d", 0.1961, 0.1717, 0.2456], ["S", "3d", 0.4968, 0.3601, 0.6012], ["O", "3d", 0.0102, 0.8156, 0.4337], ["O", "3d", 0.0385, 0.8857, 0.1421], ["O", "3d", 0.0461, 0.4473, 0.3171], ["O", "3d", 0.1225, 0.4764, 0.0296], ["O", "3d", 0.1272, 0.6001, 0.2024], ["O", "3d", 0.2067, 0.0893, 0.2512], ["O", "3d", 0.2114, 0.5257, 0.2996], ["O", "3d", 0.2778, 0.2479, 0.1668], ["O", "3d", 0.4132, 0.362, 0.5599], ["O", "3d", 0.4787, 0.2646, 0.5995], ["O", "3d", 0.5297, 0.3985, 0.7842], ["O", "3d", 0.5684, 0.4135, 0.4665], ["F", "3d", 0.0605, 0.2685, 0.3823], ["F", "3d", 0.093, 0.6482, 0.8417], ["F", "3d", 0.1054, 0.0408, 0.826], ["F", "3d", 0.1022, 0.2354, 0.7109], ["F", "3d", 0.1627, 0.7798, 0.0831], ["F", "3d", 0.1922, 0.4319, 0.7486], ["F", "3d", 0.231, 0.6435, 0.6359], ["F", "3d", 0.2517, 0.0731, 0.6266], ["F", "3d", 0.3904, 0.1919, 0.9708], ["F", "3d", 0.418, 0.095, 0.7217], ["F", "3d", 0.4736, 0.099, 0.0479], ["F", "3d", 0.5601, 0.278, 0.214]], "relaxed_in": "revPBE+D3", "starting_structure": "one from the Crystallography Open Database (Waskowska and Lis, Acta Crystallographica C (39,1983-), 1988), to which we added H by geometry, and in which we moved one misplaced Sb site", "before_relaxation": {"space_group": "P3", "cell": {"a": 17.07, "c": 7.515}, "sites": [["N", "3d", 0.0291, 0.2685, 0], ["N", "3d", 0.0606, 0.4868, 0.6887], ["N", "3d", 0.131, 0.7407, 0.4645], ["N", "3d", 0.2683, 0.2304, 0.7914], ["N", "3d", 0.3896, 0.12, 0.3543], ["N", "3d", 0.4556, 0.3905, 0.1487], ["H", "3d", 0.0015, 0.5717, 0.1552], ["H", "3d", 0.0134, 0.2389, 0.1181], ["H", "3d", 0.0231, 0.7862, 0.7935], ["H", "3d", 0.0321, 0.2271, 0.9116], ["H", "3d", 0.0649, 0.4764, 0.5604], ["H", "3d", 0.0701, 0.6901, 0.4951], ["H", "3d", 0.0831, 0.5519, 0.7094], ["H", "3d", 0.0885, 0.3248, 0.0068], ["H", "3d", 0.0976, 0.4678, 0.7576], ["H", "3d", 0.1286, 0.7973, 0.4541], ["H", "3d", 0.1507, 0.7278, 0.3498], ["H", "3d", 0.1744, 0.7477, 0.559], ["H", "3d", 0.2539, 0.1733, 0.7308], ["H", "3d", 0.288, 0.2295, 0.9149], ["H", "3d", 0.3011, 0.0178, 0.9634], ["H", "3d", 0.3174, 0.2821, 0.7264], ["H", "3d", 0.3272, 0.1076, 0.3327], ["H", "3d", 0.391, 0.0629, 0.3463], ["H", "3d", 0.4074, 0.3271, 0.1287], ["H", "3d", 0.4094, 0.1465, 0.4744], ["H", "3d", 0.4307, 0.1632, 0.2639], ["H", "3d", 0.4545, 0.0033, 0.7273], ["H", "3d", 0.4872, 0.3947, 0.2617], ["H", "3d", 0.4993, 0.4105, 0.0491], ["Sb", "1a", 0, 0, 0.0077], ["Sb", "1b", "1/3", "2/3", 0.4666], ["Sb", "1c", "2/3", "1/3", 0.3711], ["Sb", "3d", 0.0239, 0.1556, 0.514], ["Sb", "3d", 0.2175, 0.7233, 0.9621], ["Sb", "3d", 0.5045, 0.199, 0.8701], ["S", "3d", 0.1272, 0.5138, 0.2346], ["S", "3d", 0.1971, 0.1687, 0.2434], ["S", "3d", 0.4978, 0.3628, 0.6027], ["O", "3d", 0.0105, 0.8224, 0.4264], ["O", "3d", 0.0339, 0.8732, 0.1232], ["O", "3d", 0.0396, 0.4502, 0.3115], ["O", "3d", 0.1317, 0.4834, 0.0532], ["O", "3d", 0.1349, 0.6034, 0.2238], ["O", "3d", 0.1972, 0.0808, 0.2483], ["O", "3d", 0.2011, 0.5183, 0.3431], ["O", "3d", 0.2824, 0.2392, 0.1832], ["O", "3d", 0.4187, 0.3699, 0.5562], ["O", "3d", 0.4739, 0.2661, 0.6073], ["O", "3d", 0.5281, 0.4014, 0.783], ["O", "3d", 0.5714, 0.4124, 0.4723], ["F", "3d", 0.063, 0.2652, 0.3803], ["F", "3d", 0.0971, 0.6531, 0.8515], ["F", "3d", 0.1016, 0.0297, 0.8492], ["F", "3d", 0.1081, 0.2343, 0.6973], ["F", "3d", 0.163, 0.7776, 0.0988], ["F", "3d", 0.189, 0.4282, 0.776], ["F", "3d", 0.2374, 0.6546, 0.6256], ["F", "3d", 0.2452, 0.0628, 0.6238], ["F", "3d", 0.4, 0.2003, 0.9679], ["F", "3d", 0.4201, 0.0981, 0.7242], ["F", "3d", 0.4756, 0.1054, 0.0465], ["F", "3d", 0.5625, 0.282, 0.2136]]}}, "notes_on_the_results": {"notes": ["Relaxed (NH₄)₆Sb₄(SO₄)₃F₁₂: space group P3, 183 atoms in the primitive cell, 10.55 Å³ per atom, 2.87 g/cm³", "Neighbours: N1, N2, N3, N4, N5 and N6 have 4 H at 1.02 to 1.04 Å. H1, H8, H10, H14, H16, H18, H19 and H23 have 1 N at 1.03 to 1.04 Å, and face 1 O at 1.79 to 1.99 Å (N–H···O 158 to 177°). H2 and H21 have 1 N at 1.03 Å, and face 1 F at 2.02 to 2.04 Å (N–H···F 149 to 176°). H3, H4, H7, H9, H11, H12, H13, H20 and H22 have 1 N at 1.03 to 1.04 Å, and face 1 F at 1.76 to 1.95 Å (N–H···F 147 to 179°). H5 has 1 N at 1.04 Å, and faces 1 O at 1.75 Å (N–H···O 164°). H6, H17 and H24 have 1 N at 1.02 to 1.03 Å, and face 1 O at 2.01 to 2.14 Å (N–H···O 136 to 178°). H15 has 1 N at 1.03 Å, and faces 1 F at 2.28 Å (N–H···F 170°). Sb1, Sb2 and Sb3 have 3 F at 2.01 to 2.02 Å and 3 O at 2.62 to 2.74 Å [SbF₃ trigonal pyramid; more O from 3.29 Å]. Sb4 and Sb5 have 4 F (3 at 1.96 to 2.04 and 1 at 2.72 to 2.79 Å) and 2 O at 2.58 to 2.67 Å [SbF₃ trigonal pyramid; more O from 3.05 Å]. Sb6 has 4 F (2 at 1.99, 1 at 2.00 and 1 at 2.85 Å) and 2 O at 2.51 and 2.58 Å [SbF₃ trigonal pyramid]. S1, S2 and S3 have 4 O at 1.48 to 1.52 Å. O1, O2, O4, O5, O6, O7, O10, O11 and O12 have 1 S at 1.49 to 1.52 Å and 1 Sb at 2.51 to 2.74 Å (S–O–Sb 109 to 129°). O3, O8 and O9 have 1 S at 1.48 to 1.49 Å. F1, F5, F9 and F11 have 1 Sb at 1.96 to 2.00 Å. F2, F4, F6, F8 and F10 have 1 H at 1.76 to 1.91 Å on another atom and 1 Sb at 1.99 to 2.04 Å. F3, F7 and F12 have 2 Sb (1 at 2.01 to 2.02 and 1 at 2.72 to 2.85 Å) (135 to 143° apart).", "The strongest bonds, judged by their lengths, form separate Sb₃S₃O₁₂F₉, NH₄, SO₄ and SbF₃ groups, and the shortest contact between those is H–O at 1.75 Å. Between atoms other than H it is Sb–O at 2.62 Å.", "DFT ends in this structure from the starting structure. From a learned potential's guess it ends with 72 of the 183 atoms over 0.15 Å from their places here, by up to 1.17 Å for H. That is 39 meV higher for all 183 atoms together.", "Formation energy: −1.196 eV per atom, from N₂ molecules, H₂ molecules, rhombohedral Sb (space group R-3m), orthorhombic S₈ (space group Fddd), O₂ molecules and F₂ molecules.", "Magnetism: no moments survive from a start with parallel spins.", "Band gap (revPBE+D3): 4.22 eV, direct, at Γ."]}, "run_times": {"this_calculation": ["The learned potential PET-MAD, first guess at the structure, which DFT may not use (183 atoms): 2.9 min on 4 vCPUs (Intel Xeon).", "revPBE+D3 single point, 2 runs (183 atoms, 9 k-points, spin-polarised): 50 to 55 s each on 16 vCPUs (AMD EPYC).", "revPBE+D3 relaxation, 5 runs (183 atoms): from 57 s (24 k-points, 2 steps) to 3.0 min (9 k-points, 13 steps) on 16 vCPUs, summing to 11 min.", "revPBE+D3 single point with band energies, 2 runs (183 atoms, 9 k-points): 82 s (bands at 19 k-points) and 1.9 min (bands at 26 k-points) on 16 vCPUs (AMD EPYC).", "s-dftd3, D3 dispersion energies at several volumes (183 atoms): 1 s on 4 vCPUs (Intel Xeon).", "Together these used 4.4 vCPU-hours."]}}